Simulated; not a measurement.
{"formula": "C14H17NO6S", "space_group": "P-1", "property": "band gap", "method": {"name": "HSE06, without phonons or spin–orbit coupling, but for the values that name the coupling", "program": "dft", "known_error": ""}, "notes": ["Coordinates of k are in the reciprocal axes of the conventional cell."], "values": {"band_gap_eV": 3.46, "gap_type": "indirect", "valence_top_at": "zone-boundary point k = (0.5, 0, 0.5)", "conduction_bottom_at": "zone-boundary point k = (0.5, 0.5, 0.5)", "least_direct_gap_eV": 3.53, "least_direct_gap_at": "zone-boundary point k = (0.5, 0.5, 0)", "band_gap_with_spin_orbit_eV": 3.46}, "structure": {"cell": {"a": 7.16, "b": 7.227, "c": 15.685, "alpha": 88.56, "beta": 87.65, "gamma": 64.02}, "sites": [["C", "2i", 0.0137, 0.0687, 0.349], ["C", "2i", 0.0853, 0.8826, 0.2913], ["C", "2i", 0.1291, 0.2684, 0.4453], ["C", "2i", 0.1773, 0.4421, 0.1438], ["C", "2i", 0.2014, 0.0949, 0.3807], ["C", "2i", 0.1938, 0.2796, 0.0866], ["C", "2i", 0.2493, 0.9528, 0.954], ["C", "2i", 0.2546, 0.2787, 0.0044], ["C", "2i", 0.2759, 0.8198, 0.8879], ["C", "2i", 0.2802, 0.1304, 0.9392], ["C", "2i", 0.3328, 0.8625, 0.8061], ["C", "2i", 0.3407, 0.168, 0.8571], ["C", "2i", 0.3658, 0.8946, 0.4169], ["C", "2i", 0.3657, 0.0361, 0.7904], ["H", "2i", 0.0083, 0.4109, 0.4204], ["H", "2i", 0.0472, 0.6803, 0.7355], ["H", "2i", 0.0746, 0.9548, 0.5968], ["H", "2i", 0.0666, 0.2277, 0.5038], ["H", "2i", 0.11, 0.609, 0.2869], ["H", "2i", 0.1581, 0.1607, 0.116], ["H", "2i", 0.2063, 0.9181, 0.0174], ["H", "2i", 0.2038, 0.6925, 0.1561], ["H", "2i", 0.2596, 0.2988, 0.4617], ["H", "2i", 0.2537, 0.6822, 0.8993], ["H", "2i", 0.2694, 0.1391, 0.3247], ["H", "2i", 0.29, 0.4044, 0.9831], ["H", "2i", 0.3066, 0.8432, 0.4735], ["H", "2i", 0.3687, 0.302, 0.8449], ["H", "2i", 0.4095, 0.0681, 0.7268], ["H", "2i", 0.4231, 0.7693, 0.3708], ["H", "2i", 0.4978, 0.9198, 0.4357], ["O", "2i", 0.0733, 0.7244, 0.3287], ["O", "2i", 0.1191, 0.443, 0.2196], ["O", "2i", 0.1459, 0.8854, 0.217], ["O", "2i", 0.2262, 0.5852, 0.1114], ["O", "2i", 0.4486, 0.4907, 0.7529], ["O", "2i", 0.4458, 0.7596, 0.6486], ["N", "2i", 0.1208, 0.7433, 0.6955], ["S", "2i", 0.354, 0.6985, 0.7203]], "relaxed_in": "r²SCAN+rVV10", "starting_structure": "a measured one from the Crystallography Open Database"}, "ground_state": {"method": "r²SCAN+rVV10", "program": "dft", "energy_above_hull_meV_per_atom": 190, "band_gap_eV": 2.71, "magnetic_order": "none"}, "notes_on_the_results": {"notes": ["Spin–orbit coupling doesn't change the gap in r²SCAN on this structure, and so is taken not to change HSE06's."]}, "run_times": {"this_property": ["HSE06 single point with band energies (78 atoms, 12 k-points, bands at 6 k-points): 40 s on 32 vCPUs (Intel Xeon).", "r²SCAN single point, 2 runs (78 atoms): 16 s (18 k-points) and 24 s (60 k-points) on 16 vCPUs (Intel Xeon).", "r²SCAN single point with band energies, 2 runs (78 atoms, 18 k-points): 21 s (bands at 38 k-points) and 51 s (bands at 71 k-points) on 16 vCPUs (Intel Xeon).", "r²SCAN+SOC single point with band energies (78 atoms, 18 k-points, with a search for the band edges over many further k-points): 33 s on 16 vCPUs (Intel Xeon).", "Together these used 60 vCPU-minutes.", "Of these, the runs added for a study of the band edges with spin–orbit coupling (methods run: r²SCAN, r²SCAN+SOC) used 39 vCPU-minutes.", "A calculation may also rest on runs that weren't added for it."]}}